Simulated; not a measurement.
{"formula": "SrV4O8", "space_group": "C2/m", "property": "band gap and magnetic moments under pressure", "method": {"name": "r²SCAN+U (U = 1 eV on V), from cells of slightly less and more volume with the shape and atoms relaxed, at 0 K", "program": "dft", "known_error": "In our tests of r²SCAN on nine mostly stiff crystals without moments, the gap's dE/d ln V was on average 1.0 eV from the measured one and its dE/dP 7 meV per GPa, though a soft crystal's error per GPa can be many times that, and those tests say nothing of a magnet's slopes."}, "notes": ["The remaining notes are on the crystal's structure and ground state.", "In our tests on oxides, the gap in r²SCAN with a U missed measured ones by 0.5 eV on average, and was about as often too wide as too narrow.", "r²SCAN+U can choose the wrong magnetic order, or give one to a crystal that really has none."], "caution": "The crystal's structure or ground state is in some doubt; see the notes after the results.", "structure": {"cell": {"a": 10.041, "b": 5.935, "c": 7.797, "beta": 130.36}, "sites": [["Sr", "2a", 0, 0, 0], ["V", "4h", 0, 0.2411, 0.5], ["V", "4i", 0.2768, 0, 0.5356], ["O", "4i", 0.0113, 0, 0.3363], ["O", "4i", 0.5048, 0, 0.6776], ["O", "8j", 0.2409, 0.2434, 0.326]], "relaxed_in": "r²SCAN+U (U = 1 eV on V)", "starting_structure": "a calculated one from the Alexandria database"}, "values": {"gap_slope_with_pressure_meV_per_GPa": -27.4, "gap_slope_with_log_volume_eV": 2.16, "least_direct_gap_slope_with_log_volume_eV": 1.67, "log_moment_slope_with_log_volume": 0.04, "hydrostatic_bulk_modulus_GPa": 78.7}, "ground_state": {"method": "r²SCAN+U", "program": "dft", "energy_above_hull_meV_per_atom": 86, "band_gap_eV": 0.48, "magnetic_order": "ferromagnetic", "kind_of_order_is_decided_in_this_method": false}, "notes_on_the_results": {"notes": ["With 2% less and more volume (steps of 0.02 in ln V), and the shape and atoms relaxed, in the same magnetic order, the pressure changes by +1.64 and −1.51 GPa, which is a bulk modulus of 78.7 GPa. Each 1% of volume changes a by 0.20%, b by 0.27% and c by 0.46%, and the angles too.", "The r²SCAN+U gap changes by −41 meV when squeezed and by +45 meV when stretched, so dE/d ln V is 2.16 eV and dE/dP is −27.4 meV per GPa.", "The least direct gap changes by −31 meV when squeezed and by +36 meV when stretched, so its dE/d ln V is 1.67 eV and its dE/dP is −21.2 meV per GPa.", "The integral of the spin density's size, which is 0.49 μB per atom, changes by −0.06% when squeezed and by +0.08% when stretched, so d ln m/d ln V is 0.04. The net moment doesn't change.", "The remaining notes are on the crystal's structure and ground state.", "The magnetic order is undecided, since the lowest states are too close to rank with confidence."]}, "run_times": {"this_property": ["r²SCAN+U relaxation in a fixed cell, 9 runs (13 atoms, 245 k-points, spin-polarised): from 24 s (4 steps) to 68 s (7 steps) on 16 vCPUs (AMD EPYC), summing to 6.3 min.", "r²SCAN+U single point with band energies, 3 runs (13 atoms, 245 k-points, bands at 63 k-points, spin-polarised): 18 to 19 s each on 16 vCPUs (AMD EPYC), summing to 55 s.", "Together these used 1.9 vCPU-hours."]}}